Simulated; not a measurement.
{"formula": "LaHPo", "space_group": "P-6m2", "property": "point defect", "of": {"defect": "H vacancy"}, "method": {"name": "DD-RSH-CAM supercell at one k-point, with the atoms held where r²SCAN left them after a search in PBEsol, and corrected for its size", "program": "VASP 6.6.1, with our DFT code for the band gap and the permittivities, and pydefect 0.10.1 for the correction", "known_error": "Seven anion vacancies' levels were 0.2 eV from measured ones on average."}, "notes": ["Charges from +1 to −1 were calculated, in a supercell of 48 atoms whose images lie 11.4 Å apart. There, at one mean-value k-point, away from Γ, VASP relaxed five defect structures with PBEsol, and then, with r²SCAN, the best at each charge that the defect held. A relaxation stops, often at its first step in the second functional, once it is predicted to gain under 4 meV more in the first or 8 meV in the second, and that gain is counted. One that runs out of steps may have up to 50 meV left. The size correction (after Kumagai and Oba) uses a static permittivity of 14.4 to 16.9 by axis.", "The remaining notes are on the crystal's structure and ground state.", "Nearly all the compounds of Po from which the hull is built are copies of like elements' compounds, so a missing competing phase is likelier than usual.", "Without spin–orbit coupling, the gap in r²SCAN of a compound of Pb, Bi or Po can be far wider than the real one, as it is in PbTe and Bi₂Te₃.", "With spin–orbit coupling a gap in r²SCAN is usually too narrow, so it needn't be nearer the real one than the gap without."], "caution": "Some of these results are doubtful; see the notes after them.", "values": {"host_band_gap_eV": 2.31, "stable_charges": [1, 0], "transition_levels": [{"charges": "+1/0", "above_valence_band_eV": 1.57, "below_conduction_band_eV": 0.74}]}, "structure": {"cell": {"a": 4.294, "c": 4.568}, "sites": [["La", "1a", 0, 0, 0], ["H", "1c", "1/3", "2/3", 0], ["Po", "1f", "2/3", "1/3", 0.5]], "relaxed_in": "r²SCAN", "starting_structure": "a guess, made by putting other elements into another crystal's structure, with its cell estimated from like compounds, by learned potentials and a fit to DFT's volumes"}, "ground_state": {"method": "r²SCAN", "program": "our DFT code", "energy_above_hull_meV_per_atom": 0, "magnetic_order": "none"}, "notes_on_the_results": {"notes": ["VASP then ran DD-RSH-CAM on three of the defect's structures and on the perfect cell, with the atoms held. Those are the states that were stable in r²SCAN or might become so, and the hybrid hasn't tested any other charge. The valence-band top is the perfect cell's highest level, moved by r²SCAN's step from its k-point to the true top, and the gap of 2.3 eV is DD-RSH-CAM's by our DFT code. These values leave out spin–orbit coupling, which narrows the ground state's gap by 0.59 eV. DD-RSH-CAM's share of exact exchange falls from 100% at short range to 10% at long range, which is the inverse of the crystal's electronic permittivity, and is half way between at 0.4 Å.", "A carrier is widely spread in the hybrid. In so small a cell its exchange with itself and the size correction then make its level too deep, so that isn't settled.", "A charge of −1 isn't counted, since its last carriers are probably the band's own, which only so small a cell holds near the defect.", "As the Fermi level rises through the gap, the defect's charge seems to go from +1 to 0, then −1. (+1/0) lies 1.57 eV above the valence-band top and 0.74 eV below the conduction-band bottom. (0/−1) isn't settled, and came out 2.22 eV above the valence-band top and 0.09 eV below the conduction-band bottom.", "Counting from the valence-band top, the study from r²SCAN's energies, in HSE06's gap of 2.2 eV, has (+1/0) at 1.61 eV. That puts (+1/0) 0.62 eV below HSE06's conduction-band bottom.", "At a charge of +1, its 3 nearest La (at first 2.48 Å away) move about 0.2 Å outwards. At a charge of 0, with one unpaired electron and 69% of the atoms' spin on three La, its 3 nearest La (at first 2.48 Å away) move about 0.1 Å outwards. At a charge of −1, its 3 nearest La (at first 2.48 Å away) move about 0.1 Å outwards.", "At a charge of −1 a carrier has a wide orbital, which in so small a cell gains up to 0.18 eV too much by exchange with itself, so it may be bound that much less.", "Much of the conduction-band bottom lies on La, whose 4f levels r²SCAN misplaces, so the defect's levels are less sure than usual."]}, "run_times": {"this_property": ["Our DFT code, r²SCAN DFPT permittivity and Born charges with their ground state (3 atoms, 294 k-points, 384-point k-mesh for the field's response in a reduced basis, 1,440-point k-mesh for the sum of the electric susceptibility): 98 s on 4 vCPUs (Intel Xeon).", "Our DFT code, RPA@r²SCAN dielectric matrix at one q-point with its ground state (3 atoms, 2×2×2 k-mesh, 655 empty bands, 150 eV screening cutoff): 9 s on 4 vCPUs (Intel Xeon).", "Our DFT code, DD-RSH-CAM single point (3 atoms, 135 k-points): 18 s on 16 vCPUs (Intel Xeon).", "Our DFT code, DD-RSH-CAM's screened stand-in single point with band energies (3 atoms, 135 k-points, bands at 4 k-points): 26 s on 16 vCPUs (Intel Xeon).", "Our DFT code, r²SCAN single point (3 atoms, 135 k-points): 2 s on 4 vCPUs (Intel Xeon).", "Our DFT code, HSE06 single point with band energies (3 atoms, 135 k-points, bands at 4 k-points): 14 s on 16 vCPUs (AMD EPYC).", "Our DFT code, r²SCAN single point with band energies (3 atoms, 7×7×7 k-mesh, bands at 4 k-points): 3 s on 4 vCPUs (AMD EPYC).", "Our DFT code, r²SCAN DFPT Γ-point phonons, permittivity and Born charges with their ground state (3 atoms, 294 k-points, 384-point k-mesh for the field's response in a reduced basis, 1,440-point k-mesh for the sum of the electric susceptibility): 73 s on 4 vCPUs (AMD EPYC).", "pydefect, finite-size charge corrections, 7 runs: 2 to 3 s each on 4 vCPUs (AMD EPYC), summing to 15 s.", "Its runs, timed or not, include those on the perfect crystal, and the semilocal search for the defect's structures."]}}